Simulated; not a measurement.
{"material": "amorphous Sn₅₁Zn₁₈In₁₇Ga₁₄ oxide", "nominal_atomic_percent": {"Ga": 5.25, "In": 6.38, "O": 62.48, "Sn": 19.14, "Zn": 6.75}, "how_its_cells_were_made": "The learned potential PET-MAD-S 1.6 cooled 6 melts of about 102 atoms (starting temperature 3400 to 4100 K) at 76 to 89 K/ps, with its pressure corrected to DFT's, to 45% of their starting temperature, and then to 300 K in a few ps. VASP, in r²SCAN+rVV10 without spin, then relaxed each glass's atoms and volume at 0 K. Springs kept the hot anions from pairing. So fast a quench leaves more disorder than a real glass has, and the composition may really crystallise or unmix.", "cell": "Number 6 of 6. One cell's values scatter about the glass's.", "atoms_in_the_cell": {"Ga": 6, "In": 6, "O": 65, "Sn": 20, "Zn": 7}, "structure": {"method": "A learned potential's quench, last relaxed in r²SCAN+rVV10 by our DFT code.", "cubic_cell_side_angstrom": 10.906, "positions_angstrom": {"Ga": [[10.56, 10.44, 10.17], [4.26, 6.84, 5.8], [2.2, 6.82, 8.67], [7.31, 7.7, 6.01], [8.42, 1.8, 10.45], [2.39, 0.33, 0.93]], "In": [[9.26, 9.74, 5.83], [10.03, 7.27, 8.1], [7.65, 9.36, 9.39], [5.58, 0.34, 0.52], [1.03, 5.6, 2.62], [6.87, 2.18, 2.54]], "O": [[4.58, 9.36, 4.63], [6.59, 1.73, 10.17], [2.52, 3.76, 6.47], [0.57, 3.32, 8.29], [1.05, 4.33, 0.52], [2.63, 5.18, 9.32], [1.04, 7.75, 3.24], [8.91, 0.63, 6.72], [0.06, 8.75, 6.74], [8.1, 5.08, 3.95], [7.18, 6.68, 1.62], [10.54, 3.01, 5.8], [2.16, 8.64, 8.67], [9.77, 5.33, 7.28], [4.04, 6.06, 7.47], [4.65, 7.97, 2.33], [7.36, 3.69, 0.95], [9.93, 2.83, 10.89], [9.87, 6.46, 1.7], [10.63, 3.87, 2.73], [7.0, 5.94, 6.83], [10.57, 9.53, 1.1], [4.45, 7.58, 9.76], [0.03, 1.24, 2.83], [1.93, 9.59, 5.13], [8.39, 1.01, 1.4], [6.81, 7.46, 4.24], [9.96, 8.59, 9.78], [7.1, 7.28, 9.74], [8.35, 8.39, 7.43], [2.31, 10.34, 2.59], [4.99, 5.74, 4.57], [5.47, 7.98, 6.74], [5.88, 9.97, 8.46], [0.36, 5.48, 4.74], [8.95, 5.21, 9.74], [8.86, 0.1, 9.79], [0.36, 0.09, 8.51], [1.83, 6.97, 0.94], [7.13, 9.7, 5.43], [6.47, 9.37, 0.33], [6.27, 4.69, 9.02], [4.93, 5.48, 0.67], [8.84, 2.63, 8.57], [2.77, 7.19, 4.9], [5.65, 1.02, 5.88], [4.1, 2.99, 9.61], [0.92, 0.8, 6.21], [10.4, 10.21, 4.18], [9.43, 7.59, 4.91], [0.76, 0.73, 0.15], [8.33, 1.96, 4.03], [3.53, 10.53, 7.43], [2.4, 2.09, 1.48], [5.57, 3.19, 3.88], [2.96, 4.79, 2.46], [0.39, 6.42, 9.62], [5.94, 0.16, 2.64], [3.72, 10.52, 10.87], [5.14, 3.59, 6.62], [2.84, 1.8, 4.24], [7.85, 3.5, 6.13], [1.21, 6.48, 7.06], [8.2, 9.12, 2.76], [5.04, 2.32, 1.36]], "Sn": [[0.05, 7.65, 0.44], [0.72, 4.55, 6.54], [5.66, 3.53, 10.74], [0.47, 2.51, 1.34], [9.43, 3.6, 4.28], [10.78, 4.39, 9.83], [5.73, 6.66, 8.44], [5.3, 10.13, 6.54], [6.27, 9.34, 3.51], [5.71, 7.51, 0.49], [8.48, 7.05, 3.16], [10.4, 1.68, 7.49], [8.08, 4.4, 7.99], [1.63, 10.04, 7.2], [2.96, 8.68, 3.49], [6.35, 4.48, 5.21], [0.66, 7.49, 5.19], [9.53, 10.65, 2.43], [1.34, 0.48, 4.23], [3.74, 4.03, 8.0]], "Zn": [[2.88, 5.27, 0.37], [8.19, 5.37, 0.61], [3.98, 9.53, 9.22], [3.64, 2.89, 2.74], [4.6, 5.79, 2.68], [4.23, 2.27, 5.43], [7.46, 1.54, 5.85]]}}, "density": {"method": "The volume that VASP's r²SCAN+rVV10 gave after the learned potential's quench.", "known_error": "It was 4% from the measured density (root mean square) in 45 oxide glasses and dense films.", "g_per_cm3": 6.37}, "thermal_conductivity": {"method": "Calculated by the harmonic theory of Allen and Feldman, in r²SCAN+rVV10 without spin, by our plane-wave PAW DFT code. That relaxed the cell's atoms again at its volume, to 0.003 eV/Å, and found its force constants by perturbation theory, at 500 eV and Γ. They were interpolated to 4×4×4 wavevectors, with the long-ranged forces of the Born charges. A mode's diffusivity sums its couplings to the others by the heat flux, and we gave that sum's delta function a Gaussian's standard deviation of 1 meV, which is four spacings of the lower half of the modes. The modes have Bose–Einstein statistics, and the structure is frozen at every temperature. Anharmonicity, the long free paths of sound waves, any electrons' heat and a film's interfaces are left out.", "known_error": "It usually reads low, and it failed its check on films. For about 55 bulk oxide glasses at room temperature, it gave a median 0.8 of the measured value, and 0.65 to 1.1 for eight in ten. About a quarter of those were measured as diffusivities, which we multiplied by our own heat capacities. For 19 oxide and nitride films the median was 0.8 too, but that range was 0.5 to 1.6, and it predicted the changes between one laboratory's films no better than assuming none. In–Zn and In–Ga–Zn oxides read 0.45 to 0.75, and no oxide of Hf or Zr could be checked. Other temperatures are nearly unchecked, and the cold values can be much lower still, as Si₃N₄'s was at 100 K.", "at_300_k_w_per_m_k": 0.798, "along_x_y_and_z_at_300_k_w_per_m_k": [0.777, 0.795, 0.824], "by_temperature_w_per_m_k": {"100 K": 0.43, "150 K": 0.577, "200 K": 0.678, "250 K": 0.749, "300 K": 0.798, "400 K": 0.859, "500 K": 0.892, "600 K": 0.911}}, "dielectric_response": {"method": "Perturbation theory in r²SCAN+rVV10 by our DFT code, on a shifted 2×2×2 mesh, with the ions' part from the harmonic modes at Γ. One soft mode can dominate that part in a cell.", "known_error": "These weren't themselves checked against measurements. In 356 oxide cells both constants were a median 2% above those of a method in VASP, whose static constant erred by about 25% against measured oxides. That one was 1.6 to 1.8 times too high for five of nine films with much La or Zr, and only 0.4 to 0.6 of the four highest measured constants, those of Nb₂O₅, SrTa₂O₆, LaLuO₃ and a bismuth borate.", "electronic_dielectric_constant": 4.29, "static_dielectric_constant": 14.9, "mean_born_charges_e": {"Ga": 3.05, "In": 3.33, "O": -2.08, "Sn": 4.05, "Zn": 2.26}}, "run_times": ["r²SCAN+rVV10 relaxation, perturbation theory with a field and Allen–Feldman sums in our DFT code (104 atoms): 801 s on 16 vCPUs (AMD EPYC)."]}